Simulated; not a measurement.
{"formula": "Rb3LiPu2O6", "space_group": "C2/m", "property": "band gap", "method": {"name": "HSE06, without phonons or spin–orbit coupling", "program": "dft", "known_error": "We have no test on such magnets, and in our tests on four magnetic dioxides of actinides HSE06 missed the measured gap by 0.3 eV on average."}, "notes": ["The least direct gap is taken within one spin.", "Spin–orbit coupling, which is left out, splits a partly filled f shell, and may change this gap markedly.", "Coordinates of k are in the reciprocal axes of the conventional cell.", "The remaining notes are on the crystal's structure and ground state.", "A partly filled 5f shell has several states in r²SCAN, and a calculation can end in one that is up to 0.1 eV per atom above the lowest, with another gap and another ranking of the magnetic orders.", "r²SCAN puts the filled 5f levels of plutonium too high and the empty ones too low, so the real gap may be much wider than r²SCAN's, as it was by 1.5 to 2 eV in our tests of three dioxides.", "r²SCAN can choose the wrong magnetic order, or give one to a crystal that really has none."], "caution": "The crystal's structure or ground state is in some doubt; see the notes after the results.", "values": {"band_gap_eV": 2.63, "gap_type": "indirect", "valence_top_at": "zone-boundary point k = (0, 1, 0)", "conduction_bottom_at": "Γ", "least_direct_gap_eV": 2.8, "least_direct_gap_at": "zone-boundary point k = (0, 1, 0)", "band_gap_with_spin_orbit_eV": null}, "structure": {"cell": {"a": 5.977, "b": 10.633, "c": 6.737, "beta": 106.69}, "sites": [["Rb", "2a", 0, 0, 0], ["Rb", "4g", 0, 0.3444, 0], ["Li", "2d", 0, 0.5, 0.5], ["Pu", "4h", 0, 0.1657, 0.5], ["O", "4i", 0.2033, 0, 0.6722], ["O", "8j", 0.2433, 0.3171, 0.683]], "relaxed_in": "r²SCAN", "starting_structure": "a calculated one from the Alexandria database"}, "ground_state": {"method": "r²SCAN", "program": "dft", "energy_above_hull_meV_per_atom": 43, "band_gap_eV": 0.77, "band_gap_with_spin_orbit_eV": 0.69, "magnetic_order": "ferromagnetic", "kind_of_order_is_decided_in_this_method": false}, "notes_on_the_results": {"notes": ["Both edges belong to the majority spin.", "HSE06 with spin–orbit coupling isn't set up here for magnets. The change that the coupling makes in r²SCAN would leave a gap of 2.55 eV, but what it does to this partly filled shell there needn't hold in HSE06.", "The remaining notes are on the crystal's structure and ground state.", "The ground state's moments on plutonium are the spins alone, without the orbital moments that spin–orbit coupling brings. The real moments on plutonium, and their order, may be quite different, or they may vanish.", "The magnetic order is undecided, since the lowest states are too close to rank with confidence."]}, "run_times": {"this_property": ["HSE06 single point with band energies, 2 runs (12 atoms, 36 k-points, bands at 5 k-points, spin-polarised): 2.9 to 4.8 min each on 16 vCPUs (Intel Xeon).", "PBEsol+U single point, 2 runs (12 atoms, 18 k-points, spin-polarised): 13 to 17 s each on 4 vCPUs (Intel Xeon).", "PBEsol+U search for the lowest filling of the orbitals (12 atoms, 18 k-points, spin-polarised, light settings): 92 s on 4 vCPUs (Intel Xeon).", "Together these used 2.2 vCPU-hours."]}}